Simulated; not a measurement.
{"formula": "Hf3V4P4", "space_group": "Immm", "property": "electric field gradients and quadrupole couplings", "method": {"name": "r²SCAN", "program": "dft", "known_error": "In our tests on 74 crystals, 83 quadrupole couplings of various elements lay typically 10% from the measured ones, and within 25% four times in five, though small ones can be far off."}, "notes": ["The gradients are for atoms at rest. Vzz is the tensor's principal value of largest size. A coupling is the size of eQVzz/h, for the isotope's tabulated quadrupole moment Q (Stone, IAEA, INDC(NDS)-0833, 2021). A site's number counts its element's sites in the structure's order.", "Spin–orbit coupling is left out, which can move the gradients at and beside Hf. In our tests it moved some heavy elements' by next to nothing, and Bi's in Bi₂Se₃ by over half."], "values": {"sites": {"Hf1": {"Vzz_1e21_V_per_m2": 11.1, "asymmetry": 0.31, "isotope": "177Hf", "quadrupole_coupling_size_MHz": 908, "highest_NQR_line_MHz": 193}, "Hf2": {"Vzz_1e21_V_per_m2": -12.7, "asymmetry": 0.39, "isotope": "177Hf", "quadrupole_coupling_size_MHz": 1036, "highest_NQR_line_MHz": 219}, "V": {"Vzz_1e21_V_per_m2": 2.05, "asymmetry": 0.55, "Vzz_axis": "along a", "isotope": "51V", "quadrupole_coupling_size_MHz": 2.58, "highest_NQR_line_MHz": 0.535}, "P1": {"Vzz_1e21_V_per_m2": 2.68, "asymmetry": 0.8}, "P2": {"Vzz_1e21_V_per_m2": 2.66, "asymmetry": 0.6}}}, "structure": {"cell": {"a": 3.445, "b": 7.281, "c": 12.925}, "sites": [["Hf", "2a", 0, 0, 0], ["Hf", "4j", 0.5, 0, 0.3849], ["V", "8l", 0, 0.3024, 0.3231], ["P", "4h", 0, 0.2071, 0.5], ["P", "4i", 0, 0, 0.231]], "relaxed_in": "r²SCAN", "starting_structure": "a calculated one from the Alexandria database"}, "ground_state": {"method": "r²SCAN", "program": "dft", "energy_above_hull_meV_per_atom": 90, "magnetic_order": "none"}, "notes_on_the_results": {"notes": ["By Löwdin's projections, V's d orbitals hold 4.12 electrons, and dxy + dx²−y² − (dxz + dyz)/2 − dz² is +0.04, with z along the axis of Vzz. These counts move charge from anions to cations, so they compare only between sites with like neighbours, and to about 0.03 electron. A positive imbalance makes Vzz more positive, but uneven p orbitals, which aren't counted, often outweigh it.", "At Hf1, Hf2, P1 and P2, a coarser mesh of k-points may change the gradient by up to a quarter, or by 0.04 × 10²¹ V/m² where it is small."]}, "run_times": {"this_property": ["r²SCAN single point with electric field gradients, 2 runs (11 atoms): 13 s (1,280 k-points) and 13 s (648 k-points) on 16 vCPUs.", "r²SCAN single point (11 atoms, 648 k-points): 23 s on 16 vCPUs (Intel Xeon).", "Together these used 13 vCPU-minutes."]}}